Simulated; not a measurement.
{"formula": "Ca3SiO5", "space_group": "R3m", "property": "band gap", "method": {"name": "HSE06, without phonons or spin–orbit coupling, but for the values that name the coupling", "program": "dft"}, "values": {"band_gap_eV": 4.82, "gap_type": "direct", "valence_top_at": "Γ", "conduction_bottom_at": "Γ", "least_direct_gap_eV": 4.82, "band_gap_with_spin_orbit_eV": 4.82}, "structure": {"cell": {"a": 7.119, "c": 25.142}, "sites": [["Ca", "9b", 0.1504, 0.8496, 0], ["Ca", "9b", 0.1663, 0.8337, 0.7769], ["Ca", "9b", 0.1829, 0.8171, 0.5547], ["Si", "3a", 0, 0, 0.2239], ["Si", "3a", 0, 0, 0.4379], ["Si", "3a", 0, 0, 0.6587], ["O", "3a", 0, 0, 0.059], ["O", "3a", 0, 0, 0.1595], ["O", "3a", 0, 0, 0.3721], ["O", "3a", 0, 0, 0.5928], ["O", "3a", 0, 0, 0.8294], ["O", "3a", 0, 0, 0.945], ["O", "9b", 0.1239, 0.8761, 0.6816], ["O", "9b", 0.125, 0.875, 0.4599], ["O", "9b", 0.208, 0.792, 0.9109]], "relaxed_in": "r²SCAN", "starting_structure": "a calculated one from the Materials Project"}, "ground_state": {"method": "r²SCAN", "program": "dft", "energy_above_hull_meV_per_atom": 52, "band_gap_eV": 3.82, "magnetic_order": "none"}, "notes_on_the_results": {"notes": ["Spin–orbit coupling doesn't change the gap in r²SCAN on this structure, and so is taken not to change HSE06's.", "The remaining notes are on the crystal's structure and ground state.", "Another structure of this formula, one from the Materials Project in space group P-1, lies 36 meV per atom below the crystal."], "on_the_method": {"known_error": "In our tests on crystals other than halides to which it gave 4 to 6 eV, HSE06 missed 14 measured band gaps by 0.4 eV on average, nearly always too narrow, and 28 edges of absorption by as much, either way."}}, "run_times": {"this_property": ["HSE06 single point (27 atoms, 16 k-points): 40 s on 16 vCPUs (AMD EPYC).", "r²SCAN+SOC single point with band energies (27 atoms, 25 k-points, with a search for the band edges): 5.8 min on 16 vCPUs (AMD EPYC).", "Together these used 1.7 vCPU-hours.", "Of these, the runs added for a study of the band edges with spin–orbit coupling used 94 vCPU-minutes."]}}